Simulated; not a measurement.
{"title": "Infrared bands before and after a step. Condensation, on hydroxylated monoclinic HfO₂(-111), with 2.3 terminal OH and 2.3 bridging OH per nm²: first HfCl₄ binds at O–H and loses Cl as HCl; then H₂O replaces the grafted group's Cl with OH, releasing HCl (three times); and in this step the grafted group loses OH as H₂O to another O–H", "sort": "condensation", "process": "Steps of this sort occur in a film's cross-linking during atomic layer deposition. These molecules and this surface are one of many combinations that were calculated for comparison, and need not be a working process.", "equation": "O–H* + O–Hf(OH)₃* → (O)₂Hf(OH)₂* + H₂O", "notation": "A star marks what is bound to the surface. The atoms before a grafted atom count the surface's hydrogens that its ligands have taken, and it may be bonded to more.", "surface": "hydroxylated monoclinic HfO₂(-111), with 2.3 terminal OH and 2.3 bridging OH per nm², carrying the product of O–H* + HfCl₄ → O–HfCl₃* + HCl, and then of O–HfCl₃* + H₂O → O–HfCl₂(OH)* + HCl, and then of O–HfCl₂(OH)* + H₂O → O–HfCl(OH)₂* + HCl, and then of O–HfCl(OH)₂* + H₂O → O–Hf(OH)₃* + HCl. Its Hf atom is bonded to two O and one OH of the face's own", "molecules": ["HfCl₄, hafnium tetrachloride", "H₂O, water"], "series": [{"series": "on several surfaces: first HfCl₄ binds at X–H and loses Cl as HCl; then H₂O replaces the grafted group's Cl with OH, releasing HCl (three times); and in this step the grafted group loses OH as H₂O to another X–H", "what_changes": "the surface", "here": "hydroxylated monoclinic HfO₂(-111), with 2.3 terminal OH and 2.3 bridging OH per nm²"}, {"series": "on hydroxylated monoclinic HfO₂(-111), with 2.3 terminal OH and 2.3 bridging OH per nm²: first MCl₄ binds at O–H and loses Cl as HCl; then H₂O replaces the grafted group's Cl with OH, releasing HCl (three times); and in this step the grafted group loses OH as H₂O to another O–H", "what_changes": "the central atom M", "here": "Hf"}], "method": {"structures": "The slab was cut from the bulk crystal, with 3 trilayers, of which the lowest is held. Water was split on it, at places that were sought with the learned potential PET-MAD and ranked in r²SCAN+rVV10. Its back has the same ending, which is held too. The cell has r²SCAN+rVV10's own lattice constants. A terminal OH can lean over to bridge two Hf at almost no change of energy, so an adsorbate can move it. On the like face of ZrO₂ every OH is bridging. A learned potential (or in a few steps a rule) proposed the step's product, and r²SCAN+rVV10 in our DFT code relaxed it and the surface before the step. Lower forms may exist. The periodic cell is 11.87 by 12.09 Å at 114°, with about 10 Å of vacuum along z. For this record each method relaxed all but the 45 held atoms again, in that same cell, by our quasi-Newton optimiser on VASP's forces, to 0.015 eV/Å unless a doubt says otherwise.", "dft": "Plane-wave PAW DFT in VASP 6.6.1, with a cutoff of 520 eV, the Γ point alone, Gaussian smearing of 0.01 eV, a dipole correction, and no spin unless a note says so. A value is r²SCAN+rVV10's unless it names another method.", "vibrations": "Each method's force constants are from central differences of its forces, at ±0.03 Å, or ±0.015 Å for an H on C, N, O, F or another H. Only the atoms whose positions are listed move: the added and the reacting groups, some other groups whose bond to H the step stretches, shortens or turns, and some of the atoms that hold them. The others are held in place, and atoms that a translation of the slab relates share their constants.", "bands": "A band gathers nearby modes with one assignment, and gives their summed intensity and their mean wavenumber, weighted by the intensities of r²SCAN+rVV10's modes. Another method's modes, and those with every moving H replaced by D, are matched by overlap, and left out where that is poor. Modes under 300 cm⁻¹ aren't given, nor the slab's own, nor most that are dark because like groups move out of phase. A band's coupling is the kinetic energy that the held neighbours would have as free masses, as a share of its own. It's stated from 4%, where the band is less sure, and the band is left out from 8%, or from 30% for a ligand's own motion. Some that are given still lie among the slab's own phonons, and would mix with them.", "assignments": "Our code makes the assignments, by each bond's share of the potential energy and the bends' kinetic energies. Shares are rough for bends, and for bonds in a ring or a bridge, so a name with a share under half is unsure too. “On” lists a group's bonded neighbours, and a dash says nothing of a bond's order. Symmetric and antisymmetric compare a bridge's bonds to like atoms, and otherwise the like bonds of the atom that is named first. A skeletal bend changes the directions of the named atom's bonds to heavy atoms. Its share is scaled down above 1100 cm⁻¹, where such motion is mostly recoil. A group is called hydrogen-bonded if its H points towards a C, N, O or F within 2.2 Å, and weakly so within 2.6 Å. Those limits are 2.3 and 2.9 Å for a heavier chalcogen or halogen, and 1.8 and 2.05 Å for a hydride. A force constant is the Cartesian one between the bond's two atoms, along the bond, and not a valence one.", "intensities": "An intensity is the usual double-harmonic one, per mole of cells, for only the named directions of the field. The normal one is from the slope of the whole cell's dipole, so it includes the slab's screening, and is that for a field in the vacuum. That slope is found from the forces in fields of ±0.1 V/Å in PBEsol, and otherwise from the displacements. The in-plane one sums both directions, from PBEsol's Born charges by perturbation theory, with no dipole correction. These are rough on so few k-points, and what their sum misses zero by is taken off the slab's own heavy atoms.", "anharmonicity": "“With anharmonicity” is an estimate for stretches of H, which takes each bond as a Morse oscillator whose exponent is from DFT's forces at ±0.06 Å, with one exponent for all of a carbon's H. It's rough for hydrogen-bonded groups."}, "known_errors": ["Against 27 measured bands of groups on oxides and nitrides, mostly as powders or films, r²SCAN+rVV10's wavenumbers (with anharmonicity for stretches of H, and otherwise harmonic) are a median 1.5% off, or 27 cm⁻¹, with 11 too high. 25 are within 6%, and the worst is 9% off. Of 24 differences of 20 cm⁻¹ or more between like bands, 19 have the right sign, and their median error is 60%. 2 more measured bands couldn't be matched with a calculated one. 1 hadn't finished, and couldn't turn the verdict. That missed our marks, which were a median of 2.5%, nine in ten within 6%, four signs in five, and differences to 50%.", "Intensities weren't checked on surfaces. In 21 measured bands of 8 small gases, r²SCAN+rVV10's are a median 18% off, and lie between 0.7 and 1.6 times the measured ones, which are themselves unsure by 10 to 20%.", "The former's intensities of over 10 km/mol changed by a median of under 1% (at most 87%).", "The former's intensities of over 10 km/mol changed by a median 3% (at most 25%).", "Wavenumbers are unscaled, and are for this one structure at rest, with its periodic images moving in phase. Overtones, Fermi resonances, line widths, temperature, other conformers and sites, and coupling to groups that are held are all left out."], "before_the_step": {"moving_atoms": "Hf₅H₅O₇", "modes_given": "20 of 51", "bands": [{"assignment": "O–H stretch of OH on Hf", "at": "O129", "modes": 1, "harmonic_per_cm": {"r²SCAN+rVV10": 3948, "rev-vdW-DF2": 3822, "PBEsol": 3844}, "with_anharmonicity_per_cm": 3762, "harmonic_with_D_per_cm": 2880, "bond_Å": {"r²SCAN+rVV10": 0.952, "rev-vdW-DF2": 0.963, "PBEsol": 0.963}, "force_constant_eV_per_Å2": 53.9}, {"assignment": "O–H stretch of OH on two Hf", "at": "O121 O127 O131", "modes": 3, "harmonic_per_cm": {"r²SCAN+rVV10": 3751, "rev-vdW-DF2": 3618, "PBEsol": 3586}, "range_per_cm": [3728, 3777], "by_field_per_cm": {"normal": 3777, "in_plane": 3751}, "with_anharmonicity_per_cm": 3561, "harmonic_with_D_per_cm": 2729, "bond_Å": {"r²SCAN+rVV10": 0.965, "rev-vdW-DF2": 0.976, "PBEsol": 0.978}, "force_constant_eV_per_Å2": 47.9}, {"assignment": "O–H stretch of hydrogen-bonded OH on two Hf", "at": "O117", "modes": 1, "harmonic_per_cm": {"r²SCAN+rVV10": 3051, "rev-vdW-DF2": 2882, "PBEsol": 2590}, "with_anharmonicity_per_cm": 2738, "harmonic_with_D_per_cm": 2226, "bond_Å": {"r²SCAN+rVV10": 1.0, "rev-vdW-DF2": 1.016, "PBEsol": 1.036}, "force_constant_eV_per_Å2": 32.8, "hydrogen_bond": "1.71 Å from H to O"}, {"assignment": "bend of OH on two Hf", "at": "O117", "modes": 1, "harmonic_per_cm": {"r²SCAN+rVV10": 1096, "rev-vdW-DF2": 1086, "PBEsol": 1152}, "harmonic_with_D_per_cm": 794, "normal_intensity_km_per_mol": {"r²SCAN+rVV10": 1.0, "rev-vdW-DF2": 0.8, "PBEsol": 0.3}}, {"assignment": "bend of OH on two Hf", "at": "O117", "modes": 1, "harmonic_per_cm": {"r²SCAN+rVV10": 961, "rev-vdW-DF2": 962, "PBEsol": 1038}, "harmonic_with_D_per_cm": 693}, {"assignment": "bend of OH on two Hf", "at": "O127 O131", "modes": 2, "harmonic_per_cm": {"r²SCAN+rVV10": 834, "rev-vdW-DF2": 817, "PBEsol": 816}, "range_per_cm": [832, 836], "harmonic_with_D_per_cm": 613}, {"assignment": "bend of OH on two Hf", "at": "O121", "modes": 1, "harmonic_per_cm": {"r²SCAN+rVV10": 751, "rev-vdW-DF2": 738, "PBEsol": 731}}, {"assignment": "Hf–O stretch of OH on Hf", "at": "O129", "share_percent": 63, "modes": 1, "harmonic_per_cm": {"r²SCAN+rVV10": 707, "rev-vdW-DF2": 688, "PBEsol": 698}, "harmonic_with_D_per_cm": 698, "bond_Å": {"r²SCAN+rVV10": 1.919, "rev-vdW-DF2": 1.928, "PBEsol": 1.918}, "force_constant_eV_per_Å2": 24.7}, {"assignment": "bend of OH on two Hf", "at": "O127", "share_percent": 77, "mixed_with": "Hf–O stretch of OH on Hf (16%)", "modes": 1, "harmonic_per_cm": {"r²SCAN+rVV10": 697, "rev-vdW-DF2": 678, "PBEsol": 687}, "in_plane_intensity_km_per_mol": {"PBEsol": 0.4}}, {"assignment": "bend of OH on two Hf", "at": "O121 O127", "share_percent": 34, "modes": 2, "harmonic_per_cm": {"r²SCAN+rVV10": 640, "rev-vdW-DF2": 623, "PBEsol": 631}, "range_per_cm": [620, 641]}, {"assignment": "antisymmetric Hf–O stretch of O on four Hf", "at": "O96", "share_percent": 66, "coupling_percent": 7, "modes": 1, "harmonic_per_cm": {"r²SCAN+rVV10": 533, "rev-vdW-DF2": 521, "PBEsol": 516}, "harmonic_with_D_per_cm": 526, "bond_Å": {"r²SCAN+rVV10": 2.216, "rev-vdW-DF2": 2.216, "PBEsol": 2.213}, "force_constant_eV_per_Å2": 1.7}, {"assignment": "Hf–O stretch of OH on two Hf", "at": "O121 O127", "share_percent": 56, "mixed_with": "bend of OH on two Hf (23%)", "coupling_percent": 5, "modes": 1, "harmonic_per_cm": {"r²SCAN+rVV10": 510, "rev-vdW-DF2": 496, "PBEsol": 500}, "bond_Å": {"r²SCAN+rVV10": 2.08, "rev-vdW-DF2": 2.089, "PBEsol": 2.077}, "force_constant_eV_per_Å2": 9.8}, {"assignment": "symmetric Hf–O stretch of OH on two Hf", "at": "O117 O127", "coupling_percent": 8, "modes": 2, "harmonic_per_cm": {"r²SCAN+rVV10": 493, "rev-vdW-DF2": 480, "PBEsol": 490}, "range_per_cm": [488, 499], "harmonic_with_D_per_cm": 485, "bond_Å": {"r²SCAN+rVV10": 2.115, "rev-vdW-DF2": 2.121, "PBEsol": 2.106}, "force_constant_eV_per_Å2": 7.2}, {"assignment": "Hf–O stretch of OH on two Hf", "at": "O121 O131", "share_percent": 34, "mixed_with": "bend of OH on two Hf (21%); antisymmetric Hf–O stretch of O on four Hf (21%)", "coupling_percent": 4, "modes": 1, "harmonic_per_cm": {"r²SCAN+rVV10": 471, "rev-vdW-DF2": 463, "PBEsol": 461}, "harmonic_with_D_per_cm": 442, "normal_intensity_km_per_mol": {"r²SCAN+rVV10": 2.0, "rev-vdW-DF2": 1.4, "PBEsol": 1.7}, "bond_Å": {"r²SCAN+rVV10": 2.174, "rev-vdW-DF2": 2.186, "PBEsol": 2.172}, "force_constant_eV_per_Å2": 5.4}, {"assignment": "bend of OH on two Hf", "at": "O131", "share_percent": 29, "mixed_with": "symmetric Hf–O stretch of OH on two Hf (17%); antisymmetric Hf–O stretch of O on four Hf (15%)", "coupling_percent": 6, "modes": 1, "harmonic_per_cm": {"r²SCAN+rVV10": 418, "rev-vdW-DF2": 402, "PBEsol": 403}, "normal_intensity_km_per_mol": {"r²SCAN+rVV10": 0.6, "rev-vdW-DF2": 0.1, "PBEsol": 0.3}}], "strongest_left_out_for_their_coupling": ["antisymmetric Hf–O stretch of O on four Hf", "Hf–O stretch of OH on two Hf", "antisymmetric Hf–O stretch of OH on two Hf", "skeletal bend at Hf on seven O", "Hf–O stretch of O on four Hf"]}, "after_the_step": {"moving_atoms": "Hf₄H₃O₆", "modes_given": "12 of 39", "bands": [{"assignment": "O–H stretch of OH on Hf", "at": "O129", "modes": 1, "harmonic_per_cm": {"r²SCAN+rVV10": 3925, "rev-vdW-DF2": 3798, "PBEsol": 3817}, "with_anharmonicity_per_cm": 3740, "harmonic_with_D_per_cm": 2861, "bond_Å": {"r²SCAN+rVV10": 0.954, "rev-vdW-DF2": 0.964, "PBEsol": 0.965}, "force_constant_eV_per_Å2": 53.2}, {"assignment": "O–H stretch of hydrogen-bonded OH on two Hf", "at": "O127", "modes": 1, "harmonic_per_cm": {"r²SCAN+rVV10": 3647, "rev-vdW-DF2": 3502, "PBEsol": 3237}, "with_anharmonicity_per_cm": 3442, "harmonic_with_D_per_cm": 2655, "bond_Å": {"r²SCAN+rVV10": 0.97, "rev-vdW-DF2": 0.981, "PBEsol": 0.997}, "force_constant_eV_per_Å2": 45.1, "hydrogen_bond": "1.94 Å from H to O"}, {"assignment": "O–H stretch of hydrogen-bonded OH on two Hf", "at": "O117", "modes": 1, "harmonic_per_cm": {"r²SCAN+rVV10": 3121, "rev-vdW-DF2": 2963, "PBEsol": 2657}, "with_anharmonicity_per_cm": 2822, "harmonic_with_D_per_cm": 2276, "bond_Å": {"r²SCAN+rVV10": 0.997, "rev-vdW-DF2": 1.011, "PBEsol": 1.031}, "force_constant_eV_per_Å2": 34.2, "hydrogen_bond": "1.73 Å from H to O"}, {"assignment": "bend of OH on two Hf", "at": "O117", "modes": 1, "harmonic_per_cm": {"r²SCAN+rVV10": 1076, "rev-vdW-DF2": 1064, "PBEsol": 1135}, "harmonic_with_D_per_cm": 780, "normal_intensity_km_per_mol": {"r²SCAN+rVV10": 1.3, "rev-vdW-DF2": 1.0, "PBEsol": 0.5}}, {"assignment": "bend of OH on two Hf", "at": "O117", "modes": 1, "harmonic_per_cm": {"r²SCAN+rVV10": 928, "rev-vdW-DF2": 932, "PBEsol": 1018}, "harmonic_with_D_per_cm": 672}, {"assignment": "antisymmetric Hf–O stretch of O on three Hf", "at": "O116", "share_percent": 33, "mixed_with": "antisymmetric Hf–O stretch of O on two Hf (26%); skeletal bend at Hf on seven O (20%)", "modes": 1, "harmonic_per_cm": {"r²SCAN+rVV10": 840, "rev-vdW-DF2": 816}, "harmonic_with_D_per_cm": 830, "bond_Å": {"r²SCAN+rVV10": 1.968, "rev-vdW-DF2": 1.978, "PBEsol": 1.973}, "force_constant_eV_per_Å2": 17.5}, {"assignment": "bend of OH on two Hf", "at": "O127", "share_percent": 74, "modes": 1, "harmonic_per_cm": {"r²SCAN+rVV10": 789, "rev-vdW-DF2": 769}, "normal_intensity_km_per_mol": {"r²SCAN+rVV10": 0.3, "rev-vdW-DF2": 1.1}}, {"assignment": "antisymmetric Hf–O stretch of O on two Hf", "at": "O121", "share_percent": 54, "mixed_with": "antisymmetric Hf–O stretch of O on three Hf (32%)", "coupling_percent": 5, "modes": 1, "harmonic_per_cm": {"r²SCAN+rVV10": 723, "rev-vdW-DF2": 704, "PBEsol": 701}, "harmonic_with_D_per_cm": 724, "normal_intensity_km_per_mol": {"r²SCAN+rVV10": 0.1, "rev-vdW-DF2": 0.0, "PBEsol": 19}, "bond_Å": {"r²SCAN+rVV10": 1.914, "rev-vdW-DF2": 1.923, "PBEsol": 1.918}, "force_constant_eV_per_Å2": 23.1}, {"assignment": "Hf–O stretch of OH on Hf", "at": "O129", "modes": 1, "harmonic_per_cm": {"r²SCAN+rVV10": 691, "rev-vdW-DF2": 667, "PBEsol": 678}, "harmonic_with_D_per_cm": 668, "bond_Å": {"r²SCAN+rVV10": 1.934, "rev-vdW-DF2": 1.944, "PBEsol": 1.934}, "force_constant_eV_per_Å2": 24.7}, {"assignment": "bend of OH on two Hf", "at": "O127", "share_percent": 43, "mixed_with": "Hf–O stretch of OH on two Hf (37%)", "coupling_percent": 5, "modes": 1, "harmonic_per_cm": {"r²SCAN+rVV10": 609, "rev-vdW-DF2": 602}}, {"assignment": "Hf–O stretch of OH on two Hf", "at": "O127", "share_percent": 55, "mixed_with": "bend of OH on two Hf (42%)", "modes": 1, "harmonic_per_cm": {"r²SCAN+rVV10": 545, "rev-vdW-DF2": 532, "PBEsol": 578}, "bond_Å": {"r²SCAN+rVV10": 2.046, "rev-vdW-DF2": 2.053, "PBEsol": 2.033}, "force_constant_eV_per_Å2": 13.5}, {"assignment": "torsion of OH on Hf", "at": "O129", "share_percent": 41, "mixed_with": "bend of OH on Hf (30%); motion of the slab's own bonds (17%)", "coupling_percent": 8, "modes": 1, "harmonic_per_cm": {"r²SCAN+rVV10": 305, "rev-vdW-DF2": 296, "PBEsol": 296}}], "strongest_left_out_for_their_coupling": ["antisymmetric Hf–O stretch of OH on two Hf", "skeletal bend at Hf on four O", "Hf–O stretch of O on two Hf", "symmetric Hf–O stretch of OH on two Hf"]}, "difference_spectrum": {"about": "r²SCAN+rVV10's harmonic spectrum of the moving groups alone, after the step less before, for a field along the normal, with Gaussian lines 20 cm⁻¹ wide at half height. These are its largest peaks above 1020 cm⁻¹ that come from the bands given, each as the km/mol of one line of the same height. A band that only shifts makes a loss beside a gain, though one of the two can be too low or too weak to be listed. Gases aren't included. Nor are any groups that were held, whose intensities can change by as much or more, as an adsorbate screens or turns them.", "peaks": [{"per_cm": 3948, "mostly": "O–H stretch of OH on Hf"}, {"per_cm": 3924, "mostly": "O–H stretch of OH on Hf"}, {"per_cm": 3777, "mostly": "O–H stretch of OH on two Hf"}, {"per_cm": 3647, "mostly": "O–H stretch of hydrogen-bonded OH on two Hf"}, {"per_cm": 3121, "mostly": "O–H stretch of hydrogen-bonded OH on two Hf"}, {"per_cm": 3051, "mostly": "O–H stretch of hydrogen-bonded OH on two Hf"}, {"per_cm": 1076, "gain": 1.2, "mostly": "bend of OH on two Hf"}], "held_groups": "By PBEsol's forces in fields of ±0.1 V/Å, and with each bond as a local mode, the held bonds' stretches' summed normal intensity goes from 45 to 47 km/mol for 3 O–H."}, "run_times": ["r²SCAN+rVV10 relaxation in VASP, after a rough warm-up in PBEsol, 2 runs (129 to 132 atoms): 1,244 to 3,818 s each on 32 vCPUs (AMD EPYC).", "r²SCAN+rVV10 force constants and dipole derivatives by finite differences in VASP, after a rough warm-up in PBEsol, 14 runs (129 to 132 atoms): 2,003 to 12,875 s each on 32 vCPUs (AMD EPYC, Intel Xeon).", "rev-vdW-DF2 relaxation in VASP, after a rough warm-up in PBEsol, 2 runs (129 to 132 atoms): 1,937 to 2,431 s each on 16 vCPUs (AMD EPYC).", "rev-vdW-DF2 force constants and dipole derivatives by finite differences in VASP, after a rough warm-up in PBEsol, 11 runs (129 to 132 atoms): 2,114 to 15,077 s each on 16 vCPUs (AMD EPYC, Intel Xeon).", "PBEsol relaxation in VASP, after a rough warm-up in PBEsol, 2 runs (129 to 132 atoms): 1,946 to 2,766 s each on 16 vCPUs (AMD EPYC).", "PBEsol force constants and dipole derivatives by finite differences in VASP, after a rough warm-up in PBEsol, 11 runs (129 to 132 atoms): 1,237 to 10,312 s each on 16 vCPUs (AMD EPYC, Intel Xeon).", "PBEsol Born charges by perturbation theory in VASP, after a rough warm-up in PBEsol, 2 runs (129 to 132 atoms): 9,867 to 12,726 s each on 16 vCPUs (AMD EPYC).", "PBEsol forces in two fields along the normal in VASP, after a rough warm-up in PBEsol, 2 runs (129 to 132 atoms): 1,385 to 1,576 s each on 16 vCPUs (AMD EPYC)."]}